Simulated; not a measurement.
{"formula": "C12H22Cl2CoN2O12", "space_group": "P-1", "property": "relaxed structure and formation energy", "method": {"name": "r²SCAN+U+rVV10 (U = 2.3 eV on Co)", "program": "dft", "known_error": "On molecular and organic crystals with hydrogen in our tests, none with a Hubbard U, it put 14 formation energies 0.1 eV per atom below their measured enthalpies, and made volumes 5% too small, on average. Its competing phases and elements may have used any of our builds. Put on one zero, their energies agreed within 0.13 meV per atom in nine of ten, but about one magnetic run in fifty ended in another state."}, "notes": ["The hull is built from a list of measured and predicted phases of these elements, in the same method. Most of those were relaxed by a learned potential and then loosely by DFT, which in a few left the potential's cell as it was.", "The energies of the metals with a U, and of O₂, F₂ and Cl₂, each have a shift that is fitted to measured formation enthalpies.", "The formation energy leaves out zero-point energy, which matters with so much hydrogen.", "An organic compound can lie far above the hull and still keep, since its bonds change only over high barriers.", "The groups are judged by their atoms' distances, and leave out bonds to metals.", "A label such as H1 counts that element's sites, in the structure's order.", "Our list of phases has no other structure of this formula, so none was compared.", "In our tests on oxides, the gap in r²SCAN with a U missed measured ones by 0.5 eV on average, and was about as often too wide as too narrow.", "r²SCAN+U+rVV10 can choose the wrong magnetic order, or give one to a crystal that really has none."], "caution": "Some of these results are doubtful; see the notes after them.", "structure": {"cell": {"a": 6.918, "b": 7.158, "c": 11.362, "alpha": 87.33, "beta": 77.13, "gamma": 64.48}, "sites": [["N", "2i", 0.1913, 0.7183, 0.5513], ["H", "2i", 0.0527, 0.2764, 0.5266], ["H", "2i", 0.0661, 0.4376, 0.7463], ["H", "2i", 0.0796, 0.6385, 0.6901], ["H", "2i", 0.1339, 0.6388, 0.877], ["H", "2i", 0.2458, 0.5657, 0.9881], ["H", "2i", 0.2239, 0.3285, 0.13], ["H", "2i", 0.2419, 0.0988, 0.8452], ["H", "2i", 0.2989, 0.1473, 0.967], ["H", "2i", 0.414, 0.9109, 0.2521], ["H", "2i", 0.3915, 0.162, 0.5784], ["H", "2i", 0.4776, 0.2175, 0.0709], ["Co", "1a", 0, 0, 0], ["C", "2i", 0.0445, 0.866, 0.2507], ["C", "2i", 0.0924, 0.7523, 0.4588], ["C", "2i", 0.1656, 0.8232, 0.3498], ["C", "2i", 0.3537, 0.8556, 0.3363], ["C", "2i", 0.3696, 0.7507, 0.5361], ["C", "2i", 0.4603, 0.8173, 0.4305], ["O", "2i", 0.0261, 0.5836, 0.7656], ["O", "2i", 0.1081, 0.9489, 0.16], ["O", "2i", 0.1151, 0.1825, 0.7341], ["O", "2i", 0.1774, 0.6863, 0.9423], ["O", "2i", 0.2859, 0.0401, 0.9215], ["O", "2i", 0.3352, 0.3132, 0.0554], ["Cl", "2i", 0.4931, 0.7054, 0.658]], "relaxed_in": "r²SCAN+U+rVV10 (U = 2.3 eV on Co)", "before_relaxation": {"source": "a measured one from the Crystallography Open Database", "space_group": "P-1", "cell": {"a": 7.031, "b": 7.357, "c": 11.564, "alpha": 86.41, "beta": 77.75, "gamma": 64.8}, "sites": [["N", "2i", 0.1924, 0.7219, 0.5463], ["H", "2i", 0.0279, 0.2678, 0.5366], ["H", "2i", 0.0535, 0.4718, 0.7526], ["H", "2i", 0.0745, 0.6384, 0.7029], ["H", "2i", 0.1469, 0.6473, 0.8834], ["H", "2i", 0.2398, 0.5979, 0.9799], ["H", "2i", 0.2442, 0.3244, 0.1224], ["H", "2i", 0.2475, 0.0959, 0.858], ["H", "2i", 0.3053, 0.1204, 0.9606], ["H", "2i", 0.4011, 0.9008, 0.2616], ["H", "2i", 0.4209, 0.1638, 0.5813], ["H", "2i", 0.4634, 0.2619, 0.0653], ["Co", "1a", 0, 0, 0], ["C", "2i", 0.0451, 0.86, 0.2477], ["C", "2i", 0.0944, 0.7556, 0.4541], ["C", "2i", 0.1638, 0.8224, 0.3469], ["C", "2i", 0.3493, 0.8549, 0.3326], ["C", "2i", 0.3679, 0.7533, 0.529], ["C", "2i", 0.4542, 0.818, 0.4257], ["O", "2i", 0.0269, 0.5885, 0.764], ["O", "2i", 0.1068, 0.94, 0.1579], ["O", "2i", 0.1093, 0.1896, 0.7368], ["O", "2i", 0.1739, 0.6961, 0.9429], ["O", "2i", 0.2776, 0.0456, 0.9249], ["O", "2i", 0.3332, 0.3212, 0.0576], ["Cl", "2i", 0.4933, 0.7077, 0.6489]]}}, "values": {"formation_energy_eV_per_atom": -0.686, "energy_above_hull_meV_per_atom": 154, "band_gap_eV": 3.03, "gap_is_direct": false, "least_direct_gap_eV": 3.05, "density_g_per_cm3": 1.73, "volume_Å3_per_atom": 9.69, "magnetic_order": "ferromagnetic", "kind_of_order_is_decided_in_this_method": false, "net_moment_μB_per_formula_unit": 3.0, "covalent_groups_of_non_metals_per_formula_unit": {"C6H3ClNO2": 2, "H2O": 8}, "dimensions_of_bonding": 0, "is_polar": false, "nearest_neighbours_Å": {"H–O": 0.98, "H–C": 1.08, "C–O": 1.25, "N–C": 1.32, "C–C": 1.38, "C–Cl": 1.73, "Co–O": 2.08}, "neighbours": {"N": "2 C at 1.32 and 1.34 Å (118° apart)", "H1, H9 and H10": "1 C at 1.08 to 1.09 Å", "H2, H4, H6, H7 and H8": "1 O at 0.98 to 1.00 Å, facing 1 O at 1.64 to 1.74 Å (O–H···O 161 to 174°)", "H3": "1 O at 0.99 Å, facing 1 N at 1.78 Å (O–H···N 176°)", "H5 and H11": "1 O at 0.98 Å, facing 1 O at 1.83 to 1.88 Å (O–H···O 157 to 165°)", "Co": "6 O (2 at 2.08, 2 at 2.09 and 2 at 2.11 Å) [CoO₆ octahedron]", "C1": "2 O at 1.25 and 1.27 Å (126° apart) and 1 C at 1.49 Å", "C2": "1 H at 1.09 Å, 1 N at 1.34 Å and 1 C at 1.39 Å (N–C–C 123°)", "C3": "3 C (2 at 1.39 and 1 at 1.49 Å)", "C4 and C6": "1 H at 1.08 Å and 2 C at 1.38 to 1.39 Å (C–C–C 117 to 120°)", "C5": "1 N at 1.32 Å, 1 C at 1.39 Å (N–C–C 124°) and 1 Cl at 1.73 Å", "O1 and O6": "2 H at 0.98 to 0.99 Å (106 to 107° apart)", "O2": "1 C at 1.25 Å and 1 Co at 2.08 Å (C–O–Co 127°)", "O3": "1 C at 1.27 Å", "O4 and O5": "2 H at 0.98 to 1.00 Å (107 to 108° apart) and 1 Co at 2.09 to 2.11 Å", "Cl": "1 C at 1.73 Å"}, "lowest_mixture_of_other_formulas": [{"formula": "H2O", "space_group": "R-3", "share_of_atoms": 0.412, "formation_energy_eV_per_atom": -1.085, "structure_is_from": "the Materials Project"}, {"formula": "NH4Cl", "space_group": "P-43m", "share_of_atoms": 0.235, "formation_energy_eV_per_atom": -0.687, "structure_is_from": "the Materials Project"}, {"formula": "C", "share_of_atoms": 0.196}, {"formula": "CoCO3", "space_group": "R-3c", "share_of_atoms": 0.098, "formation_energy_eV_per_atom": -1.506, "structure_is_from": "the Materials Project"}, {"formula": "CO2", "space_group": "Pa-3", "share_of_atoms": 0.059, "formation_energy_eV_per_atom": -1.419, "structure_is_from": "the Materials Project"}], "energy_above_that_mixture_meV_per_atom": 154}, "measured": ["Measured at an unlisted temperature: a = 7.031 Å, b = 7.357 Å, c = 11.564 Å, α = 86.41°, β = 77.75° and γ = 64.80° (Xia et al., Acta Crystallographica E, 2012; COD 2236742). The relaxed volume is 6.5% smaller. In the measured cell, the relaxed fractional coordinates put every atom but H within 0.11 Å of its measured place, and every H within 0.31 Å. A measured place of H is often rough, above all where it was found with X-rays, which hardly see H and put it too near the atom that it is bonded to."], "notes_on_the_results": {"notes": ["DFT reaches this structure both by itself and after a learned potential has taken the relaxation's first steps. No distortion of lower symmetry was looked for, except any that an order of spins or orbitals brings, so the crystal may be unstable against one.", "The lowest orders that were compared lie within 1 meV per magnetic atom of each other, so in this method the crystal would order only below about 10 K, if at all, unless other pairs of spins couple more strongly.", "Its volume ends 7% smaller than in the measured structure from which it began. The calculation leaves out thermal and zero-point expansion.", "The strongest bonds, judged by their lengths, form separate CoC₁₂O₈N₂H₁₄Cl₂ and H₂O groups, and the shortest contact between those is H–O at 1.71 Å. Between atoms other than H it is O–O at 2.69 Å.", "The formation energy is relative to N₂ molecules, H₂ molecules, Co's fitted energy, graphite, O₂'s fitted energy and Cl₂'s fitted energy.", "The magnetic order is undecided, since the lowest states are too close to rank with confidence.", "Occupations of the d shells' natural orbitals, out of 1 for each spin, with U = 2.3 eV on Co: Co, majority 1.00 × 4, 0.99 and minority 1.00, 0.99, 0.11, 0.10, 0.03.", "The electrons with a U may settle in several states, and this is the lowest that a search found in this cell.", "The band gap is indirect, from the zone-boundary point k = (0.5, 0.5, 0.5) to a point near k = (0.11, 0.49, 0.26). Both edges of the gap belong to the minority spin. The least direct gap within one spin lies at the zone-boundary point k = (0, 0.5, −0.5). Here k is in the reciprocal axes of the conventional cell."]}, "run_times": {"relaxation_and_ground_state": ["The learned potential PET-OMat, first guess at the structure, which DFT may not use (51 atoms): 26 s on 4 vCPUs (AMD EPYC).", "r²SCAN+U+rVV10 single point, 22 runs: from 9 s (51 atoms, 12 k-points, spin-polarised, light settings) to 41 s (51 atoms, 24 k-points, spin-polarised) on 16 vCPUs, summing to 8.0 min.", "r²SCAN+U+rVV10 search for the lowest filling of the orbitals, 3 runs (51 atoms, spin-polarised, light settings): from 42 s (8 k-points) to 4.9 min (6 k-points) on 16 vCPUs (AMD EPYC), summing to 9.0 min.", "r²SCAN+U+rVV10 relaxation, 6 runs (spin-polarised): from 50 s (51 atoms, 24 k-points, 2 steps) to 1.8 min (51 atoms, 96 k-points, 2 steps) on 16 vCPUs (AMD EPYC), summing to 8.3 min.", "r²SCAN+U+rVV10 single point with band energies, 2 runs (51 atoms, 96 k-points, spin-polarised): 64 s (bands at 70 k-points) and 82 s (bands at 86 k-points) on 16 vCPUs (AMD EPYC).", "Together these used 7.4 vCPU-hours."]}}